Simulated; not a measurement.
{"formula": "SrCaSb4", "space_group": "Pm", "property": "relaxed structure and formation energy", "method": {"name": "r²SCAN+rVV10", "program": "dft"}, "notes": ["A learned potential took the relaxation's first steps, and DFT finished it. No distortion of lower symmetry was looked for, except any that an order of spins or orbitals brings, so the crystal may be unstable against one.", "The values with spin–orbit coupling rest on a further run, with no atom moved. All the others leave it out.", "The hull is built from a list of measured and predicted phases of these elements, in the same method. Most of those were relaxed by a learned potential and then loosely by DFT, which in a few left the potential's cell as it was.", "The states at the Fermi level are averaged over about 0.1 eV.", "A label such as Sb1 counts that element's sites, in the structure's order.", "The formation energy is relative to fcc Sr (ferromagnetic in r²SCAN+rVV10, unlike the real metal; the moments lower that metal by about 8 meV per Sr atom), fcc Ca and rhombohedral Sb.", "Our list of phases has no other structure of this formula, so none was compared."], "values": {"formation_energy_eV_per_atom": -0.772, "energy_above_hull_meV_per_atom": 3, "cohesive_energy_eV_per_atom": 3.33, "band_gap_eV": 0.0, "states_at_fermi_level_per_eV_per_atom": 0.13, "unenhanced_sommerfeld_coefficient_mJ_per_K2_per_mol_of_atoms": 0.31, "density_g_per_cm3": 5.61, "volume_Å3_per_atom": 30.31, "magnetic_order": "none", "formation_energy_with_spin_orbit_eV_per_atom": -0.773, "band_gap_with_spin_orbit_eV": 0.0, "states_at_fermi_level_with_spin_orbit_per_eV_per_atom": 0.13, "dimensions_of_bonding": 3, "is_polar": true, "nearest_neighbours_Å": {"Sb–Sb": 2.91, "Ca–Sb": 3.27, "Sr–Sb": 3.36}, "neighbours": {"Sr": "9 Sb at 3.36 to 3.67 Å [1 more Sb at 4.10 Å]", "Ca": "10 Sb (9 at 3.27 to 3.44 and 1 at 3.93 Å)", "Sb1": "2 Sb at 2.91 Å (94° apart), 2 Ca at 3.40 Å and 2 Sr at 3.42 and 3.45 Å", "Sb2": "2 Sb at 2.93 Å (93° apart), 4 Ca (2 at 3.27 and 2 at 3.33 Å) and 1 Sr at 3.67 Å [1 more Sr at 4.10 Å]", "Sb3": "2 Sb at 2.93 Å (93° apart), 4 Sr (2 at 3.36 and 2 at 3.38 Å) and 2 Ca at 3.44 and 3.93 Å", "Sb4": "2 Sb at 2.91 Å (94° apart), 2 Ca at 3.30 and 3.35 Å and 2 Sr at 3.53 Å"}, "lowest_mixture_of_other_formulas": [{"formula": "CaSb2", "space_group": "P2_1/m", "share_of_atoms": 0.5, "formation_energy_eV_per_atom": -0.73, "structure_is_from": "the Materials Project"}, {"formula": "SrSb2", "space_group": "P2_1/m", "share_of_atoms": 0.5, "formation_energy_eV_per_atom": -0.818, "structure_is_from": "the Materials Project"}], "energy_above_that_mixture_meV_per_atom": 3}, "structure": {"cell": {"a": 4.805, "b": 4.25, "c": 9.224, "beta": 105.08}, "sites": [["Sr", "1a", 0, 0, 0], ["Ca", "1b", 0.1331, 0.5, 0.4299], ["Sb", "1a", 0.3661, 0, 0.7243], ["Sb", "1a", 0.597, 0, 0.3413], ["Sb", "1b", 0.5558, 0.5, 0.1175], ["Sb", "1b", 0.7552, 0.5, 0.6875]], "relaxed_in": "r²SCAN+rVV10", "before_relaxation": {"source": "a calculated one from the Open Quantum Materials Database", "space_group": "Pm", "cell": {"a": 4.779, "b": 4.34, "c": 9.086, "beta": 103.41}, "sites": [["Sr", "1a", 0, 0, 0], ["Ca", "1b", 0.1868, 0.5, 0.4187], ["Sb", "1a", 0.3812, 0, 0.717], ["Sb", "1a", 0.6534, 0, 0.3428], ["Sb", "1b", 0.5488, 0.5, 0.11], ["Sb", "1b", 0.7963, 0.5, 0.6837]]}}, "notes_on_the_results": {"notes": ["No moments survive from a start with parallel spins.", "It has no gap, as the valence and conduction bands overlap, by at least 0.27 eV.", "With spin–orbit coupling it has no gap, as the valence and conduction bands overlap by at least 0.20 eV. Without it there is none, as they overlap by at least 0.27 eV. The two overlaps come from different k-points, so a change in them needn't all be the coupling's."], "on_the_method": {"known_error": "On compounds with a large volume per atom in our tests, it missed measured formation enthalpies by 0.06 eV per atom and volumes by 1.7% on average. Its competing phases and elements may have used any of our builds. Put on one zero, their energies agreed within 0.13 meV per atom in nine of ten, but about one magnetic run in fifty ended in another state."}}, "run_times": {"relaxation_and_ground_state": ["The learned potential PET-MAD, first guess at the structure, which DFT may not use (6 atoms): 14 s on 4 vCPUs (AMD EPYC).", "r²SCAN+rVV10 single point, 2 runs (6 atoms): 11 s (180 k-points, light settings) and 12 s (48 k-points, spin-polarised) on 4 vCPUs (AMD EPYC).", "r²SCAN+rVV10 single point, 2 runs (6 atoms): 10 s (180 k-points, spin-polarised, light settings) and 12 s (480 k-points) on 16 vCPUs (AMD EPYC).", "r²SCAN+rVV10 relaxation (6 atoms, 224 k-points, 9 steps): 23 s on 16 vCPUs (AMD EPYC).", "r²SCAN+rVV10 single point with band energies, 2 runs (6 atoms, 240 k-points): 12 s (bands at 348 k-points) and 29 s (bands at 1,193 k-points) on 16 vCPUs (AMD EPYC).", "r²SCAN+rVV10 single point with band energies (6 atoms, 240 k-points, bands at 18 k-points): 24 s on 4 vCPUs (AMD EPYC).", "r²SCAN+rVV10 single point with density of states (6 atoms, 96 k-points, 768-point k-mesh for the density of states): 9 s on 16 vCPUs (AMD EPYC).", "r²SCAN+rVV10+SOC single point with density of states (6 atoms, 96 k-points, 768-point k-mesh for the density of states): 34 s on 16 vCPUs (AMD EPYC).", "r²SCAN+rVV10+SOC single point with band energies (6 atoms, 96 k-points, bands at 14 k-points): 14 s on 16 vCPUs (AMD EPYC).", "Together these used 42 vCPU-minutes."]}}